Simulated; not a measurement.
{"formula": "FeRh6Zn", "space_group": "P4/mmm", "property": "electric field gradients and quadrupole couplings", "method": {"name": "r²SCAN", "program": "dft", "known_error": "In our tests on 74 crystals, none a known magnet or with a U, 83 quadrupole couplings lay typically 10% from the measured ones, but small ones can be far off, and in four salts with nearly degenerate d orbitals Fe's Mössbauer splittings were mostly 1.6 to 3 times too large."}, "notes": ["The gradients are for atoms at rest. Vzz is the tensor's principal value of largest size. A coupling is the size of eQVzz/h, for the isotope's tabulated quadrupole moment Q (Stone, IAEA, INDC(NDS)-0833, 2021). A site's number counts its element's sites in the structure's order.", "The gradients are those of the magnetic state, whose order, uneven filling of the orbitals or slight distortion can give a site a gradient or an asymmetry that the structure's symmetry forbids. Where it makes a site's atoms differ, the largest is given. An NQR line leaves out the hyperfine field of that order, which would split it.", "The remaining notes are on the crystal's structure and ground state.", "r²SCAN puts the magnetic metals Cr, Fe and Co too low in energy beside many of their compounds, so one that has been made can seem unstable, most of all where that element is among its competing phases.", "r²SCAN can give a metal moments that are too large, or that the real one lacks, and can choose the wrong order."], "caution": "Some of these results are doubtful; see the notes after them.", "structure": {"cell": {"a": 3.784, "c": 7.576}, "sites": [["Fe", "1a", 0, 0, 0], ["Rh", "1c", 0.5, 0.5, 0], ["Rh", "1d", 0.5, 0.5, 0.5], ["Rh", "4i", 0, 0.5, 0.2467], ["Zn", "1b", 0, 0, 0.5]], "relaxed_in": "r²SCAN", "starting_structure": "a calculated one from the Alexandria database"}, "values": {"sites": {"Fe": {"Vzz_1e21_V_per_m2": -0.23, "asymmetry": 0.0}, "Rh1": {"Vzz_1e21_V_per_m2": -0.83, "asymmetry": 0.0}, "Rh2": {"Vzz_1e21_V_per_m2": -0.52, "asymmetry": 0.0}, "Rh3": {"Vzz_1e21_V_per_m2": 0.39, "asymmetry": 0.75}, "Zn": {"Vzz_1e21_V_per_m2": 0.42, "asymmetry": 0.0, "Vzz_axis": "along c", "isotope": "67Zn", "quadrupole_coupling_size_MHz": 1.23, "highest_NQR_line_MHz": 0.369}}}, "ground_state": {"method": "r²SCAN", "program": "dft", "energy_above_hull_meV_per_atom": 74, "magnetic_order": "antiferromagnetic"}, "notes_on_the_results": {"notes": ["At Fe, Rh1, Rh2 and Rh3, a coarser mesh of k-points may change the gradient by up to a quarter, or by 0.04 × 10²¹ V/m² where it is small."]}, "run_times": {"this_property": ["r²SCAN single point with electric field gradients, 2 runs (16 atoms, spin-polarised): 53 s (392 k-points) and 68 s (864 k-points) on 16 vCPUs (AMD EPYC)."]}}